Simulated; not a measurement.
{"formula": "KV5S8", "space_group": "Cm", "property": "band gap", "method": {"name": "HSE06, without phonons or spin–orbit coupling", "program": "dft", "known_error": "In our tests on 44 magnetic insulators of 3d metals, HSE06 missed the measured gap, mostly an edge of absorption, by 0.7 eV on average, and was usually too wide."}, "notes": ["The least direct gap is taken within one spin.", "HSE06 can open a false gap in a magnetic chalcogenide, pnictide or intermetallic compound of V, Cr, Fe, Co or Ni that is really a metal, or make a real gap far too wide: in one of our tests three times the measured one.", "Coordinates of k are in the reciprocal axes of the conventional cell.", "The remaining notes are on the crystal's structure and ground state.", "r²SCAN can choose the wrong magnetic order, or give one to a crystal that really has none."], "caution": "Some of these results are doubtful; see the notes after them.", "structure": {"cell": {"a": 17.658, "b": 3.504, "c": 8.584, "beta": 105.26}, "sites": [["K", "2a", 0, 0, 0], ["V", "2a", 0.1521, 0, 0.4851], ["V", "2a", 0.2143, 0, 0.8561], ["V", "2a", 0.5082, 0, 0.4981], ["V", "2a", 0.792, 0, 0.1544], ["V", "2a", 0.8456, 0, 0.5263], ["S", "2a", 0.0771, 0, 0.6681], ["S", "2a", 0.2616, 0, 0.3439], ["S", "2a", 0.3403, 0, 0.0163], ["S", "2a", 0.4187, 0, 0.6813], ["S", "2a", 0.5866, 0, 0.3161], ["S", "2a", 0.6655, 0, 0.993], ["S", "2a", 0.7388, 0, 0.6634], ["S", "2a", 0.9266, 0, 0.3447]], "relaxed_in": "r²SCAN", "starting_structure": "a calculated one from the Materials Project"}, "values": {"band_gap_eV": 1.37, "gap_type": "between opposite spins", "valence_top_at": "zone-boundary point k = (1, 0, −0.5)", "conduction_bottom_at": "zone-boundary point k = (1, 0, 0)", "least_direct_gap_eV": 1.42, "least_direct_gap_at": "zone-boundary point k = (1, 0, 0)"}, "ground_state": {"method": "r²SCAN", "program": "dft", "energy_above_hull_meV_per_atom": 0, "band_gap_eV": 0.28, "magnetic_order": "ferrimagnetic"}, "notes_on_the_results": {"notes": ["The valence top is in the minority spin, and the conduction bottom in the other.", "HSE06's state is the lower of two that were found with the d or f orbitals filled differently, by 9 meV per atom.", "The remaining notes are on the crystal's structure and ground state.", "The crystal's relaxation began in space group C2/m with 14 atoms in the primitive cell, and didn't keep that symmetry.", "Against the structure on which the magnetic orders were first compared, the lowest one's relaxation shifts atoms by up to 0.13 Å.", "Calculated moments can open a gap as narrow as this crystal's in one that is really a metal, as r²SCAN's do in TaSe₂, though a real gap may also be wider."]}, "run_times": {"this_property": ["HSE06 single point with band energies (14 atoms, 36 k-points, bands at 7 k-points, spin-polarised): 94 s on 16 vCPUs (AMD EPYC).", "PBEsol+U single point, 8 runs (14 atoms, 15 k-points, spin-polarised): 27 s to 1.9 min each on 4 vCPUs (AMD EPYC), summing to 10 min.", "PBEsol+U search for the lowest filling of the orbitals (14 atoms, 15 k-points, spin-polarised, light settings): 3.1 min on 4 vCPUs (AMD EPYC).", "PBEsol+U single point (14 atoms, 15 k-points, spin-polarised): 16 s on 4 vCPUs (AMD EPYC).", "HSE06 single point with band energies (14 atoms, 36 k-points, bands at 7 k-points, spin-polarised): 8.4 min on 16 vCPUs (AMD EPYC).", "Together these used 3.6 vCPU-hours."]}}